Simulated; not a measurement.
{"formula": "Ca3In2Si3O12", "space_group": "Ia-3d", "property": "point defect", "of": {"defect": "Al on Si's site"}, "method": {"name": "r²SCAN supercell at one k-point, searched from several starting structures in PBEsol, corrected for its size, and set against HSE06's band edges", "program": "VASP 6.6.1, with our DFT code for the band edges and the permittivity, and pydefect 0.10.1 for the correction", "known_error": "Twenty-four acceptors' levels were 0.26 eV from measured ones on average, and mostly too deep, and localised holes were up to 0.8 eV too deep; formation energies were 0.5 eV off for Schottky and Frenkel pairs, nearly all in halides, and a like calculation of neutral oxygen vacancies was 0.8 eV off."}, "notes": ["Charges from +1 to −1 were calculated, in a supercell of 80 atoms whose images lie 10.7 Å apart. There, at one mean-value k-point, away from Γ, VASP relaxed ten defect structures with PBEsol, and then, with r²SCAN, the best at each charge that the defect held. A relaxation stops, often at its first step in the second functional, once it is predicted to gain under 4 meV more in the first or 8 meV in the second, and that gain is counted. One that runs out of steps may have up to 50 meV left. The size correction (after Kumagai and Oba) uses a static permittivity of 9.6.", "The remaining notes are on the crystal's structure and ground state.", "The gap in r²SCAN is typically 20 to 30% too narrow, by our tests."], "caution": "Some of these results are doubtful; see the notes after them.", "structure": {"cell": {"a": 12.331}, "sites": [["Ca", "24c", 0.125, 0, 0.25], ["In", "16a", 0, 0, 0], ["Si", "24d", 0.375, 0, 0.25], ["O", "96h", 0.0404, 0.0528, 0.6611]], "relaxed_in": "r²SCAN", "starting_structure": "a calculated one from the Materials Project"}, "values": {"host_band_gap_eV": 5.66, "stable_charges": [0, -1], "further_charges_may_be_stable": true, "transition_levels": [{"charges": "0/-1", "above_valence_band_eV": 1.62, "below_conduction_band_eV": 4.04, "kind": "hole localised at the defect"}], "formation_energy_with_fermi_level_at_valence_band_top_eV": {"+1": 1.73, "0": 1.38, "-1": 3.0}, "formation_energy_with_fermi_level_in_mid_gap_eV": 0.17, "growth_for_these_energies": {"favours_the_defect": "most", "chemical_potentials_from_elements_at_0_K_eV": {"Al": -6.71, "Si": -7.54}, "in_equilibrium_with": ["O₂ gas at 1000 K and 1 bar", "solid In₂O₃ from the Materials Project", "solid Ca₂SiO₄ from the Materials Project", "solid Ca₃Al₂Si₃O₁₂ from the Materials Project"]}, "unpaired_electrons": {"0": 1, "-1": 0}, "capture_of_a_carrier": {"charge_before": 0, "captures": "electron", "zero_phonon_line_eV": 4.04, "relaxation_energy_eV": 1.44, "mean_phonon_energy_meV": 57, "huang_rhys_factor": 25.0, "classical_barrier_to_nonradiative_capture_eV": 1.18, "emission_peak_if_radiative_eV": 2.61, "emission_width_at_300_K_eV": 0.75}}, "ground_state": {"method": "r²SCAN", "program": "our DFT code", "energy_above_hull_meV_per_atom": 0, "magnetic_order": "none"}, "notes_on_the_results": {"notes": ["Aligned by the mean electrostatic potential, HSE06's valence-band top lies 0.81 eV below r²SCAN's, and its conduction-band bottom 0.27 eV above r²SCAN's, whose gap is 4.59 eV with the supercell's settings. Unless it is said below, a deep level stays put while those edges move, so its depth changes by that edge's shift.", "At the level (0/−1) the hole is localised on a single O (one with 1 Al, 2 Ca and 1 In neighbours). Its energy is taken from the orbital that it empties, in the distorted cell with that orbital filled, since r²SCAN would spread it out, and moves with the valence-band top from r²SCAN to HSE06. It isn't known whether the defect can turn positive, since no starting structure put a second hole into the first one's distortion.", "At a charge of −1, it has 4 O at 1.77 Å, where Si had 4 O at 1.65 Å. At a charge of 0 the defect has the localised hole. 70% of its orbital is on one O, with 21% in all on two more O nearby. The first O's bond to Al, of 1.77 Å, lengthens by 0.06 Å, its bond to In, of 2.10 Å, lengthens by 0.14 Å, and its 2 bonds to Ca, of 2.33 to 2.38 Å, lengthen by between 0.12 and 0.27 Å. The O moves 0.20 Å relative to those neighbours.", "At a charge of +1 it or the atoms near it can rearrange, but the best such structure that was found misses being stable by 0.35 eV where it comes nearest: it has 4 O at 1.69 to 1.77 Å, where Si had 4 O at 1.65 Å, and lies 0.4 Å off the site.", "At a charge of 0 the defect can capture an electron from the conduction-band bottom, which frees 4.04 eV. The atoms then move, by 2.5 amu^½ Å in mass-weighted distance, and give 1.44 eV to phonons, so the emission peaks at 2.61 eV. Of that relaxation, 0.42 eV is the correction for the cell's size, mostly for the ions' polarisation beyond it. The motion and its forces are only those within the cell. By the forces that set off that motion, the phonons' mean energy is 57 meV, and so the Huang–Rhys factor is 25. That makes the band 0.68 eV wide at half its height in the cold, and 0.75 eV at 300 K. The two states' parabolas cross 1.2 eV up, which is the classical barrier to capture without light. Any error in HSE06's gap passes into these energies. Stiff modes rule the phonons' mean energy, so the Huang–Rhys factor is a lower bound. In our tests in GaN, this method's emission peaks were 0.15 to 0.9 eV too low.", "By this method a hole also traps itself in the perfect crystal, by 0.88 eV, so no more than the rest of its depth binds it to the defect.", "O₂ is taken as no richer than at 1000 K and 1 bar, and all else is at 0 K. With the Fermi level less than 2.66 eV below the conduction-band bottom its energy is below zero, so it would form until it had pushed the Fermi level back.", "Only the nearest neighbours are listed, so longer bonds may be left out. HSE06 often makes so wide a gap too narrow, by a few tenths of an eV or, in the widest, by over 2 eV, so levels may lie further from one edge or both than is given, and one just inside the true gap may be missed. The edges' error also passes into the formation energies of charged states, and of those with a shallow or localised carrier."]}, "run_times": {"this_property": ["Our DFT code, r²SCAN single point (80 atoms, 3×3×3 k-mesh): 11 s on 16 vCPUs (AMD EPYC).", "Our DFT code, HSE06 single point (80 atoms, 2×2×2 k-mesh): 2.9 min on 32 vCPUs (AMD EPYC).", "Our DFT code, r²SCAN single point with band energies (80 atoms, 3×3×3 k-mesh, bands at 4 k-points): 12 s on 16 vCPUs (AMD EPYC).", "Our DFT code, r²SCAN DFPT Γ-point phonons, permittivity and Born charges with their ground state (80 atoms, 3×3×3 k-mesh, further k-points of its own for the field's response): 5.4 min on 16 vCPUs (AMD EPYC).", "pydefect, finite-size charge corrections, 16 runs: 2 to 4 s each on 4 vCPUs (AMD EPYC), summing to 41 s.", "Its runs, timed or not, include those on the perfect crystal, and any on an element, but not those behind its hull of competing phases."]}}